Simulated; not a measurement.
{"formula": "K2PdO2", "space_group": "Immm", "property": "electronic permittivity and Born charges", "method": {"name": "HSE06 perturbation theory, with the ions held, on the structure from r²SCAN", "program": "dft", "known_error": "In our tests of HSE06 on 19 crystals without moments, the electronic permittivity was typically 2% from the measured one, and at worst 35% too low."}, "notes": ["The indices and the reflectance, at normal incidence, hold well below the gap and above the vibrations, and the polarisability is by Clausius and Mossotti's relation. A single permittivity is a mean over directions, and the single index and the reflectance follow from the mean electronic permittivity. The principal indices are listed lowest first, and the birefringence is their spread.", "Tensors have x along a and y in the plane of a and b, and a Born tensor is that of the atom at its site's listed position, with a row for each direction of the field.", "The structure's stability wasn't tested in HSE06.", "The remaining notes are on the crystal's structure and ground state.", "In our tests on compounds of Rh, Ir, Pd, Pt or Au with oxygen or a halogen, the gap in r²SCAN was typically 30 to 50% narrower than HSE06's, which may itself be too wide."], "values": {"electronic_permittivity": 3.77, "refractive_index": 1.94, "principal_refractive_indices": [1.754, 1.835, 2.204], "birefringence": 0.45, "reflectance_below_the_gap": 0.102, "electronic_polarisability_Å3_per_formula_unit": 9.22, "electronic_permittivity_tensor": [[4.86, 0, 0], [0, 3.37, 0], [0, 0, 3.08]], "born_charges_e": [{"site": "K", "mean": 1.22, "tensor": [[1.06, 0, 0], [0, 1.3, 0], [0, 0, 1.31]]}, {"site": "Pd", "mean": 1.42, "tensor": [[3.89, 0, 0], [0, 1.01, 0], [0, 0, -0.64]]}, {"site": "O", "mean": -1.93, "tensor": [[-3.0, 0, 0], [0, -1.8, 0], [0, 0, -0.99]]}]}, "structure": {"cell": {"a": 3.133, "b": 6.045, "c": 8.5}, "sites": [["K", "4i", 0, 0, 0.3245], ["Pd", "2b", 0, 0.5, 0.5], ["O", "4g", 0, 0.2208, 0]], "relaxed_in": "r²SCAN", "starting_structure": "a calculated one from the Materials Project"}, "ground_state": {"method": "r²SCAN", "program": "dft", "energy_above_hull_meV_per_atom": 0, "magnetic_order": "none"}, "run_times": {"this_property": ["HSE06 single point (5 atoms, 48 k-points): 7 s on 16 vCPUs (AMD EPYC).", "HSE06 DFPT permittivity and Born charges with their ground state (5 atoms, 48 k-points, further k-points of its own for the field's response): 15 s on 16 vCPUs (AMD EPYC).", "Together these used 5.9 vCPU-minutes."]}}